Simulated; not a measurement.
{"property": "core-level binding energies and their shifts (XPS)", "surface": "amorphous InGaZnO₄ with 6.9 OH per nm²", "species": "MoO2Cl2 (dichlorodioxomolybdenum), adsorbed whole. Its Mo is bonded to 2 O of the surface; 1 of its Cl is bonded to 1 Ga of the surface; 1 of its O is bonded to 1 Zn of the surface. It accepts 2 hydrogen bonds. Within the slab 1 Ga–O and 3 Zn–O bonds opened and 2 Ga–O and 2 Zn–O bonds formed.", "structure_from": "r²SCAN+rVV10 in our DFT code relaxed it, after a search with a learned potential. It's the lowest structure found in which the adsorbate stays whole, but the search also met a lower product of a reaction. In that functional it lies at -1.91 eV from the clean slab and the free adsorbate.", "series": ["Core levels after adsorption of compounds of Mo on amorphous InGaZnO₄ with 6.9 OH per nm², changing the ligands", "Core levels after adsorption of MoO2Cl2 on hydroxylated amorphous oxides, changing the oxide"], "slab": "The slab was cut from a glass that the learned potential PET-MAD-S 1.6 quenched from the melt, and that r²SCAN+rVV10 relaxed to zero stress. Its lower part is held, and carries three split water molecules. That potential placed the water, and annealed the slab, and r²SCAN+rVV10 then chose among several forms. Here its cell has 57 O, 12 Zn, 12 In, 12 Ga, 14 H, Mo and 2 Cl in all, on 1.16 nm², which makes 0.86 of the added species per nm². This is one patch of 1.2 nm² of one glass, whose sites differ from each other and from other patches'. The clean face is metastable, as a rearranged form of a slab of 105 atoms lies about 0.4 eV lower in r²SCAN+rVV10.", "definition": "A binding energy is the energy that takes one electron out of that atom's core shell, with the other electrons relaxed and the nuclei held, as in the main line of an X-ray photoelectron spectrum (XPS). It counts from the clean face's vacuum level, with the substrate's own lines held where they are on the clean face, as spectra are aligned in practice. A measured spectrum counts from the sample's Fermi level, and so lies several eV lower, so it's the distances between the lines here, the substrate's included, that compare with one. A shift is this line less the other, so that a positive one is a higher binding energy. Its initial-state part is the change in the depth of the shell's Kohn–Sham level without a hole, and its final-state part is the rest, which is negative where the hole is better screened. Satellites, multiplets and vibrations are left out.", "method": "Plane-wave PAW DFT in VASP 6.6.1, in r²SCAN, HSE06 and PBEsol, all on that one structure, with a cutoff of 450 eV, real-space projectors, Gaussian smearing of 0.05 eV, the Γ point, and the Coulomb kernel cut off across the vacuum. The PAW files are O, Zn, In_d, Ga_d, H, Mo_sv and Cl_GW. Each energy is the difference of two self-consistent total energies, with and without the hole (ΔSCF). The hole is spherical and has no spin, and the rest of the core is frozen. The runs have no spin. The electron leaves the slab. Our own classical correction turns the thin slab, with a hole in every cell, into a thick solid with one hole. It treats the hole as a charge in a layered dielectric (after Komsa and Pasquarello, Phys. Rev. Lett. 110, 095505, 2013), whose permittivity is the slab's own answer to a field in r²SCAN. With a hole the bands' fillings are held, with few or no empty bands, so VASP's warnings of too few bands and of their order are expected. The energy is minimised until a step gains under 3 meV, or for at most 16 steps (twice, if those still gain over 30), in PBEsol from the ground state's orbitals, and then in each other functional from the last one's. That aims at the state which grows out of the ground state, though where the hole pulls an empty level down, electrons can drift into it. Charges are Bader's, from critic2, and count the hole's own. They're only a rough guide to a shift, since a hole makes its atom's basin swell, and the border between two atoms of one element moves easily. So a species' gain of Bader electrons overstates what the hole draws from the slab, most of all where its atom is bonded to the surface. A bond here is a distance within about 0.4 Å of the sum of two covalent radii.", "scale": "", "known_errors": "Our lab check was on OH, water and small molecules on oxides, half of them on TiO₂. r²SCAN missed 14 measured shifts between two lines of one element in one sample by 0.30 eV on average, or 11% of their mean size (HSE06 by 0.31 eV and PBEsol by 0.29 eV), and by 1.1 at most, and had the right sign in 14 of the 14 of 0.2 eV or more. It missed 4 distances between lines of unlike elements by 0.34 eV on average, or 0.16% (HSE06 by 0.26 eV and PBEsol by 0.53 eV), and by 0.5 at most. That met our own marks. It had no case like this one, with such a species on this sort of substrate, so these values' errors may be larger. A transition metal's own line in a compound is less sure: r²SCAN missed 6 measured shifts of Ti, Cr, Fe and Co between gases by 0.45 eV on average, or 18% (HSE06 by 0.30 eV). The scale of Mo, Zn, Ga and In is set in a metallic crystal, and carries over to other materials less well. On such scales r²SCAN's binding energies of gases were off from measurements by -0.1 to +0.1 eV for Sn, -1.2 to -0.3 eV for Ti, -1.1 to -0.3 eV for Cr, +0.3 to +0.4 eV for Fe and +0.2 to +0.9 eV for Co (at most 0.3%), and no other element was tested. A distance between such a line and another element's has that error too, and shifts between like compounds should be surer. On the molecules by which we chose the PAW files, r²SCAN's shifts differed on average from those of all-electron PySCF, whose whole core relaxes, by 0.17 eV for Mo (3%; 4 molecules; 0.04 eV in the final-state part alone), 0.09 eV for Cl (3%; 7 molecules; 0.03 eV in the final-state part alone), 0.03 eV for O (2%; 8 molecules; 0.05 eV in the final-state part alone), 0.14 eV for Zn (6%; 3 molecules; 0.29 eV in the final-state part alone), 0.04 eV for Ga (2%; 4 molecules; 0.29 eV in the final-state part alone) and 0.04 eV for In (2%; 3 molecules; 0.08 eV in the final-state part alone). In tests on a few insulators and semiconductors, a line moved by 0.03 eV on average and 0.16 at most with the holes twice as far apart, at the same coverage (21 holes, in PBEsol); by 0.03 eV on average and 0.10 at most with a thicker slab (9 holes, in PBEsol); by 0.01 eV on average and 0.08 at most with a finer k-mesh (15 holes, in PBEsol); by 0.03 eV on average and 0.13 at most with a cutoff of 600 eV and exact projectors (9 holes, in r²SCAN). Between our thin slabs of one compound, the distance of the substrate's own lines from each other varies by up to about 0.4 eV (0.7 in SrTiO₃). No shift of a surface species from a free molecule was checked against measurements, and such a one also has the error of the face's vacuum level. The lines are for this coverage, and include the field of the species in the other cells. In three PBEsol tests outside metals, a quarter of the coverage moved a line by 0.14 to 0.37 eV, or 14 to 27% of the species' change to the vacuum level. A line also depends on its structure: bonds 0.02 Å shorter moved one molecule's Hf 4f by 0.22 eV.", "doubts_on_the_structure": ["It counts as whole, but has 1 Mo–Cl bond stretched by over 18%, and so has gone part of the way to a reaction."], "not_calculated": "The lines of 8 further sorts of atom in or beside the species.", "substrate": {"about": "Its own lines are of a hole on one atom near the clean slab's middle, which is only 5 Å under its outermost atoms, moved by their initial-state shifts to the mean of that element's atoms there.", "binding_energy_eV": {"In 3d5/2": {"r²SCAN": 448.97, "HSE06": 449.05, "PBEsol": 448.82}, "Ga 2p3/2": {"r²SCAN": 1121.72, "HSE06": 1121.84, "PBEsol": 1121.49}, "Zn 2p3/2": {"r²SCAN": 1025.85, "HSE06": 1025.97, "PBEsol": 1025.75}, "O 1s": {"r²SCAN": 534.55, "HSE06": 534.54, "PBEsol": 534.64}}, "standard_deviation_of_those_atoms'_levels_in_r²SCAN_eV": {"In": 0.35, "Ga": 0.36, "Zn": 0.21, "O": 0.43}, "electronic_permittivity_in_the_slab's_middle_in_r²SCAN": 4.0, "change_of_the_vacuum_level_from_the_clean_face's_in_r²SCAN_eV": 0.31}, "lines": [{"line": "Mo 3d5/2", "atom": "Mo1", "which_is": "Mo in MoO2Cl2, bonded to 2 O and 2 Cl, and to 2 O of the surface", "atoms_like_it_with_itself": 1, "bond_lengths_ang": {"O": [1.71, 1.71], "Cl": [2.36, 2.81], "surface O": [1.91, 2.27]}, "height_over_the_clean_face's_outermost_heavy_atom_ang": -0.1, "doubt": "Its energy was slow to settle, probably as electrons drifted into a level that the hole pulls down. So every functional's value may include some or all of that transfer, and a measured line may be split, or lie higher. The functionals differ by over 1 eV, which is far more than usual.", "binding_energy_eV": {"r²SCAN": 237.15, "HSE06": 238.05, "PBEsol": 236.58}, "shifts": [{"from": "free MoO2Cl2's Mo bonded to 2 O and 2 Cl", "eV": {"r²SCAN": -2.47, "HSE06": -2.22, "PBEsol": -2.56}, "initial-state_part_in_r²SCAN_eV": -0.59, "final-state_part_in_r²SCAN_eV": -1.88}], "in_r²SCAN": {"bader_charge_without_and_with_the_hole_e": [2.62, 2.29], "species'_gain_of_bader_electrons_with_the_hole": 0.59, "correction_for_the_hole's_images_already_included_eV": 2.77}}, {"line": "Cl 2p3/2", "atom": "Cl2", "which_is": "Cl in MoO2Cl2, bonded to Mo, and to Ga of the surface", "atoms_like_it_with_itself": 1, "bond_lengths_ang": {"Mo": [2.81], "surface Ga": [2.34]}, "hydrogen_bonds": ["accepted from O, 2.28 Å from the H"], "height_over_the_clean_face's_outermost_heavy_atom_ang": -0.2, "binding_energy_eV": {"r²SCAN": 203.61, "HSE06": 203.69, "PBEsol": 203.57}, "shifts": [{"from": "free MoO2Cl2's Cl bonded to Mo", "eV": {"r²SCAN": -2.93, "HSE06": -2.9, "PBEsol": -3.0}, "initial-state_part_in_r²SCAN_eV": -1.74, "final-state_part_in_r²SCAN_eV": -1.19}], "in_r²SCAN": {"bader_charge_without_and_with_the_hole_e": [-0.67, 0.03], "species'_gain_of_bader_electrons_with_the_hole": 0.24, "correction_for_the_hole's_images_already_included_eV": 2.79}}, {"line": "O 1s", "atom": "O3", "which_is": "O in MoO2Cl2, bonded to Mo, and to Zn of the surface", "atoms_like_it_with_itself": 1, "bond_lengths_ang": {"Mo": [1.71], "surface Zn": [2.19]}, "height_over_the_clean_face's_outermost_heavy_atom_ang": 0.0, "binding_energy_eV": {"r²SCAN": 535.84, "HSE06": 535.95, "PBEsol": 535.84}, "shifts": [{"from": "the substrate's own line", "eV": {"r²SCAN": 1.3, "HSE06": 1.41, "PBEsol": 1.19}, "initial-state_part_in_r²SCAN_eV": 1.41, "final-state_part_in_r²SCAN_eV": -0.11}, {"from": "free MoO2Cl2's O bonded to Mo", "eV": {"r²SCAN": -2.55, "HSE06": -2.5, "PBEsol": -2.63}, "initial-state_part_in_r²SCAN_eV": -1.06, "final-state_part_in_r²SCAN_eV": -1.49}], "in_r²SCAN": {"bader_charge_without_and_with_the_hole_e": [-0.88, -0.59], "species'_gain_of_bader_electrons_with_the_hole": 0.35, "correction_for_the_hole's_images_already_included_eV": 2.83}}, {"line": "Cl 2p3/2", "atom": "Cl4", "which_is": "Cl in MoO2Cl2, bonded to Mo", "atoms_like_it_with_itself": 1, "bond_lengths_ang": {"Mo": [2.36]}, "height_over_the_clean_face's_outermost_heavy_atom_ang": 2.1, "binding_energy_eV": {"r²SCAN": 203.48, "HSE06": 203.62, "PBEsol": 203.47}, "shifts": [{"from": "free MoO2Cl2's Cl bonded to Mo", "eV": {"r²SCAN": -3.06, "HSE06": -2.97, "PBEsol": -3.1}, "initial-state_part_in_r²SCAN_eV": -1.83, "final-state_part_in_r²SCAN_eV": -1.23}], "in_r²SCAN": {"bader_charge_without_and_with_the_hole_e": [-0.56, 0.09], "species'_gain_of_bader_electrons_with_the_hole": 0.29, "correction_for_the_hole's_images_already_included_eV": 3.04}}, {"line": "O 1s", "atom": "O5", "which_is": "O in MoO2Cl2, bonded to Mo", "atoms_like_it_with_itself": 1, "bond_lengths_ang": {"Mo": [1.71]}, "hydrogen_bonds": ["accepted from O, 1.68 Å from the H"], "height_over_the_clean_face's_outermost_heavy_atom_ang": 0.0, "binding_energy_eV": {"r²SCAN": 535.65, "HSE06": 535.78, "PBEsol": 535.64}, "shifts": [{"from": "the substrate's own line", "eV": {"r²SCAN": 1.1, "HSE06": 1.25, "PBEsol": 1.0}, "initial-state_part_in_r²SCAN_eV": 1.23, "final-state_part_in_r²SCAN_eV": -0.13}, {"from": "free MoO2Cl2's O bonded to Mo", "eV": {"r²SCAN": -2.74, "HSE06": -2.66, "PBEsol": -2.82}, "initial-state_part_in_r²SCAN_eV": -1.23, "final-state_part_in_r²SCAN_eV": -1.51}], "in_r²SCAN": {"bader_charge_without_and_with_the_hole_e": [-0.87, -0.59], "species'_gain_of_bader_electrons_with_the_hole": 0.39, "correction_for_the_hole's_images_already_included_eV": 2.82}}, {"line": "Zn 2p3/2", "atom": "Zn6", "which_is": "surface Zn bonded to 3 O, and to O of the species", "atoms_like_it_with_itself": 1, "bond_lengths_ang": {"O": [1.89, 1.94, 2.02], "species O": [2.19]}, "height_over_the_clean_face's_outermost_heavy_atom_ang": -0.8, "binding_energy_eV": {"r²SCAN": 1026.1, "HSE06": 1026.24, "PBEsol": 1025.98}, "shifts": [{"from": "the substrate's own line", "eV": {"r²SCAN": 0.26, "HSE06": 0.27, "PBEsol": 0.23}, "initial-state_part_in_r²SCAN_eV": -0.05, "final-state_part_in_r²SCAN_eV": 0.31}], "in_r²SCAN": {"bader_charge_without_and_with_the_hole_e": [1.34, 1.95], "correction_for_the_hole's_images_already_included_eV": 2.73}}, {"line": "O 1s", "atom": "O7", "which_is": "surface O bonded to Ga and In, and to Mo of the species", "atoms_like_it_with_itself": 1, "bond_lengths_ang": {"Ga": [2.04], "In": [2.21], "species Mo": [1.91]}, "height_over_the_clean_face's_outermost_heavy_atom_ang": -2.0, "binding_energy_eV": {"r²SCAN": 535.39, "HSE06": 535.43, "PBEsol": 535.42}, "shifts": [{"from": "the substrate's own line", "eV": {"r²SCAN": 0.84, "HSE06": 0.89, "PBEsol": 0.77}, "initial-state_part_in_r²SCAN_eV": 0.91, "final-state_part_in_r²SCAN_eV": -0.07}], "in_r²SCAN": {"bader_charge_without_and_with_the_hole_e": [-1.15, -0.75], "correction_for_the_hole's_images_already_included_eV": 2.72}}, {"line": "Ga 2p3/2", "atom": "Ga8", "which_is": "surface Ga bonded to 5 O, and to Cl of the species", "atoms_like_it_with_itself": 1, "bond_lengths_ang": {"O": [1.86, 1.93, 2.02, 2.04, 2.16], "species Cl": [2.34]}, "height_over_the_clean_face's_outermost_heavy_atom_ang": -1.8, "binding_energy_eV": {"r²SCAN": 1122.48, "HSE06": 1122.67, "PBEsol": 1122.19}, "shifts": [{"from": "the substrate's own line", "eV": {"r²SCAN": 0.76, "HSE06": 0.83, "PBEsol": 0.7}, "initial-state_part_in_r²SCAN_eV": 0.49, "final-state_part_in_r²SCAN_eV": 0.27}], "in_r²SCAN": {"bader_charge_without_and_with_the_hole_e": [1.92, 2.29], "correction_for_the_hole's_images_already_included_eV": 2.68}}, {"line": "O 1s", "atom": "O9", "which_is": "surface O bonded to H, Ga and Zn, and to Mo of the species", "atoms_like_it_with_itself": 1, "bond_lengths_ang": {"H": [0.97], "Ga": [2.02], "Zn": [2.19], "species Mo": [2.27]}, "height_over_the_clean_face's_outermost_heavy_atom_ang": -0.3, "binding_energy_eV": {"r²SCAN": 536.86, "HSE06": 536.93, "PBEsol": 536.81}, "shifts": [{"from": "the substrate's own line", "eV": {"r²SCAN": 2.31, "HSE06": 2.39, "PBEsol": 2.16}, "initial-state_part_in_r²SCAN_eV": 1.3, "final-state_part_in_r²SCAN_eV": 1.01}], "in_r²SCAN": {"bader_charge_without_and_with_the_hole_e": [-1.29, -0.92], "correction_for_the_hole's_images_already_included_eV": 2.81}}], "agreement_of_the_functionals": {"shifts_whose_sign_they_agree_on": 11, "shifts_whose_sign_they_disagree_on": 0, "their_mean_span": "0.17 eV, or 9% of the shifts' mean size"}, "clean_face's_top_atoms'_binding_energies_in_r²SCAN_eV": ["O bonded to H, Ga and In, 2.7 Å deep: 535.99", "O bonded to H, Ga and In, 0.3 Å deep: 537.20", "Ga bonded to 4 O, 2.0 Å deep: 1121.90", "Ga bonded to 4 O, 2.5 Å deep: 1122.23", "Zn bonded to 4 O, 1.8 Å deep: 1026.25", "O bonded to H and Ga, 0.0 Å deep: 536.09", "O bonded to H and Ga, 0.4 Å deep: 536.46", "O bonded to H and 2 Zn, 1.8 Å deep: 536.45", "O bonded to H, In and Zn, 0.5 Å deep: 535.83", "Ga bonded to 5 O, 1.8 Å deep: 1122.26"], "structure": {"about": "In Å, with z along the outward normal. The atoms with lines are numbered, and the rest of the species and the slab's nearest atoms follow.", "cell_ang": [[10.829, 0.0, 0.0], [0.318, 10.751, 0.0], [0.0, 0.0, 24.0]], "atoms": ["Mo1 0.00 0.00 0.00", "Cl2 -2.01 -1.96 -0.10", "O3 1.43 0.93 0.15", "Cl4 0.02 -0.76 2.23", "O5 -1.28 1.12 0.14", "Zn6 3.42 0.57 -0.68", "O7 -0.07 -0.52 -1.84", "Ga8 -0.33 -2.53 -1.63", "O9 1.00 -2.03 -0.20", "H 0.89 -2.47 0.65", "H 8.38 2.16 -0.46", "O -1.26 -2.77 -3.23", "O 2.52 1.28 -2.19", "O 1.08 -3.44 -2.58", "O 3.84 -1.16 0.07", "O 4.64 1.69 0.46", "O -0.41 -4.51 -0.77", "Zn 2.97 -2.54 -1.02", "In -0.36 0.62 -3.70", "H 6.78 -2.64 -0.89", "O 5.22 0.75 -2.17", "H 5.11 1.07 1.03", "H 3.63 -1.21 1.01", "O 7.87 2.77 -1.05", "H -0.73 -4.69 0.11", "Ga 1.29 -4.85 -1.40", "Ga 0.05 -3.72 -4.23", "O -0.26 2.39 -2.47", "O 6.38 -2.69 -1.76", "In 5.78 2.46 -1.15", "O 2.91 -4.42 -0.65", "O 3.62 -1.81 -2.63", "Zn 5.42 -1.11 -2.40"]}, "run_times": ["the ground state of a slab in VASP, in PBEsol and then r²SCAN and then HSE06, with its answer to a field (110 atoms): 1,966 s on 16 vCPUs (AMD EPYC).", "a core hole of a slab in VASP, in PBEsol and then r²SCAN and then HSE06, 9 runs (110 atoms): 968 to 1,823 s each on 16 vCPUs (AMD EPYC, Intel Xeon)."]}